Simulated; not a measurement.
{"formula": "WCrRhIr", "space_group": "Pmmm", "property": "Bader charges", "method": {"name": "r²SCAN, with Bader's analysis of the density", "program": "our DFT code", "known_error": "In our tests on over 100 crystals, our DFT code's and VASP's mean charges of an element differed by 0.01 e in the median, and by about 0.3 e at most, in perchlorates, where our DFT code's match a calculation with all the electrons."}, "notes": ["A Bader charge is not an oxidation state: in a salt it's usually smaller, and in an alloy it also counts how the atoms share the space.", "Our own script averages the atoms' charges, and gives any maximum of the density on a bond between two like atoms of a non-metal or metalloid to those atoms.", "Electrons between the atoms, as in an electride, count as an atom's unless the density has a maximum there.", "The values leave out spin–orbit coupling.", "The remaining notes are on the crystal's structure and ground state.", "r²SCAN puts the magnetic metals Cr, Fe and Co too low in energy beside many of their compounds, so one that has been made can seem unstable, most of all where that element is among its competing phases.", "r²SCAN can give a metal moments that are too large, or that the real one lacks, and can choose the wrong order."], "values": {"mean_charges_e": {"W": 0.83, "Cr": 0.85, "Rh": -0.62, "Ir": -1.05}, "mean_basin_volumes_Å3": {"W": 13.7, "Cr": 9.6, "Rh": 15.1, "Ir": 17.5}}, "structure": {"cell": {"a": 3.781, "b": 3.83, "c": 3.863}, "sites": [["W", "1a", 0, 0, 0], ["Cr", "1g", 0, 0.5, 0.5], ["Rh", "1d", 0.5, 0, 0.5], ["Ir", "1f", 0.5, 0.5, 0]], "relaxed_in": "r²SCAN", "starting_structure": "a calculated one from the Alexandria database"}, "ground_state": {"method": "r²SCAN", "program": "our DFT code", "energy_above_hull_meV_per_atom": 65, "magnetic_order": "antiferromagnetic"}, "run_times": {"this_property": ["Our DFT code, r²SCAN single point with Bader charges (8 atoms, 9×9×9 k-mesh, spin-polarised): 23 s on 16 vCPUs (AMD EPYC)."]}}